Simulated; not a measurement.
{"formula": "CeCd3", "space_group": "Fm-3m", "property": "altermagnetism and spin splitting", "method": {"name": "r²SCAN", "program": "dft", "known_error": "Its classing of a given order agreed with a second analysis for all 137 antiferromagnets in our tests, so it is as sure as the calculated order and structure."}, "notes": ["These values belong to the calculated collinear order, which may well not be the real one, and another order would have others.", "The remaining notes are on the crystal's structure and ground state.", "r²SCAN leaves the 4f electron of trivalent Ce at the Fermi level, which can make an insulator a metal. A partly filled 4f shell has several states in r²SCAN, and a calculation can end in one that is up to 0.1 eV per atom above the lowest.", "r²SCAN can give a metal moments that are too large, or that the real one lacks, and can choose the wrong order."], "caution": "The crystal's structure or ground state is in some doubt; see the notes after the results.", "values": {"is_altermagnet": false, "largest_spin_moment_within_a_sphere_μB": 1.05}, "structure": {"cell": {"a": 7.3}, "sites": [["Ce", "4a", 0, 0, 0], ["Cd", "4b", 0.5, 0.5, 0.5], ["Cd", "8c", 0.25, 0.25, 0.25]], "relaxed_in": "r²SCAN", "starting_structure": "a calculated one from the Materials Project"}, "ground_state": {"method": "r²SCAN", "program": "dft", "energy_above_hull_meV_per_atom": 0, "magnetic_order": "antiferromagnetic", "kind_of_order_is_decided_in_this_method": false}, "notes_on_the_results": {"notes": ["In the calculated order, spins are opposed in 2/3 of the Ce–Ce pairs at 5.16 Å and in none at 7.30 Å. The real crystal's pattern can be another.", "It isn't an altermagnet, since a translation takes one spin's atoms to the other's, which makes the two spins' bands the same at every k-point. None of the orders that were searched is one.", "The remaining notes are on the crystal's structure and ground state.", "The magnetic order is undecided, since the lowest states are too close to rank with confidence."]}}